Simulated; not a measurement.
{"formula": "NiPtTe3", "space_group": "R-3m", "property": "band gap", "method": {"name": "HSE06, without phonons or spin–orbit coupling, but for the values that name the coupling", "program": "dft", "known_error": "In our tests HSE06 closed several narrow gaps, of up to 0.3 eV, and an optical one of 0.75 eV. A zero can also be false where the real crystal has a lower symmetry."}, "notes": ["The calculation keeps the crystal's symmetry, so it could miss a gap that needs orbitals or charges to order, or atoms to pair."], "values": {"band_gap_eV": 0.0, "band_gap_with_spin_orbit_eV": 0.0}, "structure": {"cell": {"a": 3.952, "c": 50.874}, "sites": [["Ni", "6c", 0, 0, 0.1563], ["Pt", "6c", 0, 0, 0.0534], ["Te", "6c", 0, 0, 0.252], ["Te", "6c", 0, 0, 0.3594], ["Te", "6c", 0, 0, 0.4683]], "relaxed_in": "r²SCAN+rVV10", "starting_structure": "a calculated one, made by putting other elements into a structure from the Materials Project or the Crystallography Open Database and relaxing it with the learned potential PET-OMat"}, "ground_state": {"method": "r²SCAN+rVV10", "program": "dft", "energy_above_hull_meV_per_atom": 37, "band_gap_eV": 0.0, "band_gap_with_spin_orbit_eV": 0.0, "magnetic_order": "none"}, "notes_on_the_results": {"notes": ["When HSE06 is made self-consistent with spin–orbit coupling, there is still no gap."]}, "run_times": {"this_property": ["HSE06 single point with band energies (10 atoms, 100 k-points, bands at 4 k-points): 50 s on 16 vCPUs (AMD EPYC).", "HSE06 single point (10 atoms, 100 k-points): 25 s on 16 vCPUs (AMD EPYC).", "r²SCAN+SOC single point with band energies (10 atoms, 169 k-points, with a search for the band edges over many further k-points): 27 s on 16 vCPUs (AMD EPYC).", "HSE06+SOC single point with band energies (10 atoms, 100 k-points, bands at 3 k-points): 5.4 min on 32 vCPUs (AMD EPYC).", "r²SCAN single point, 2 runs (10 atoms): 7 s (49 k-points) and 18 s (400 k-points) on 4 vCPUs (AMD EPYC).", "r²SCAN single point with band energies (10 atoms, 200 k-points, bands at 148 k-points): 15 s on 16 vCPUs (AMD EPYC).", "Together these used 3.4 vCPU-hours."]}}